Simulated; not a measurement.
{"property": "adsorption energy", "adsorbate": "Ru(C6H6)(chd)", "adsorbate_name": "(benzene)(1,3-cyclohexadiene)ruthenium", "adsorbate_formula": "C12H14Ru", "surface": "bare Mo(110)", "series": ["Adsorption of compounds of Ru on bare Mo(110), changing the ligands", "Adsorption of Ru(C6H6)(chd) on the close-packed faces of bare metals, changing the metal", "Adsorption of Ru(C6H6)(chd) on the metals, nitrides and oxides that meet in selective deposition, changing the surface"], "definition": "The energy of the slab with one adsorbate, less those of the relaxed clean slab and the free adsorbate, so that a negative one means binding. It has no zero-point, thermal or spin–orbit term.", "method": "Plane-wave PAW DFT, with a dipole correction and Gaussian smearing of 0.2 eV, extrapolated to none. r²SCAN+rVV10 relaxed the slabs at a cutoff of 570 eV with a Γ-centred 3×3 mesh. rev-vdW-DF2 and vdW-DF2 each relaxed the lowest structure and its references again, with no search of its own (so a looser form may be lower in it) and with the slab scaled to its own lattice, at 510 eV (570 for vdW-DF2). The free adsorbate is in a box, at Γ with 0.01 eV of smearing, relaxed from a conformer that the learned potential OrbMol chose. The DFT code's cutoffs are the middle of a smooth edge, and its single points have its search for lower electronic states. The slab's runs have no spin, and that with the adsorbate was tested for a magnetic state.", "slab": "The slab was cut from the bulk crystal, with 4 atomic layers. The lowest 2 are held at the bulk's places. Its cell has 64 Mo, and one adsorbate on one side, which is 0.89 per nm².", "search": "The learned potential PET-MAD with D3 and another learned potential proposed poses from 240 starts and 48 further moves. DFT took a few steps in 15 trials, and went on to relax 3. The search was for the whole molecule, and didn't look for its reactions, whose products may lie much lower. One of DFT's starts was a structure from a separate study on the same slab. Whichever whole structure was lowest was relaxed further, with a tolerance of 0.005 eV/Å. A further search with PET-MAD, from 80 more starts, let the molecule's ligands slip on its metal, and DFT's trials include its best whole poses. Starts were put in contact, so a barrier may lie between the gas and a structure here.", "known_errors": "Against 16 measured energies of NH₃ and small organic molecules on Cu, Ag, Au and Pt, r²SCAN+rVV10 failed our check. It missed them by 0.22 eV on average (31% of their mean), always binding too strongly, and changes between like cases by 0.22 eV (42%). The other methods' errors in the energies were 11% in rev-vdW-DF2, 34% in vdW-DF2 and 55% in RPBE (4 cases). None of those adsorbates had Ru. Against the RPA on its own structures, on Cu, Ru, Mo and TiN, r²SCAN+rVV10 bound molecules more strongly by 0.42 eV on average (44%, in 38 cases), and atoms and radicals by 0.45 eV (12%, in 17). rev-vdW-DF2 did so by 21% and 13%. In 70 random cases, two searches that were at least as thorough as this one differed by over 0.05 eV in five (by up to 1.2 eV, or about 50%), and in a sixth only one of them found a minimum with the molecule whole. So a lower structure is missed in a few per cent or more. In 25 cases, 1.3 to 2 times the area moved the energy by 0.02 eV on average (1%), and 0.19 at most. On ten metallic faces two more held layers moved CO's and O's energies by 0.06 eV on average (2%), and by 0.13 at most.", "notes": ["A ligand has slipped or loosened, so that 5 of the molecule's 10 Ru–C bonds are still near a normal length."], "doubts": ["Some of these results are doubtful; see the notes after them."], "adsorption_energy_eV": {"r²SCAN+rVV10": -5.17, "rev-vdW-DF2": -4.71, "vdW-DF2": -2.93}, "agreement": "The 3 functionals agree on the sign. They span 2.24 eV, or 43% of r²SCAN+rVV10's value.", "in_r²SCAN+rVV10": {"geometry": {"about": "A bond here is a distance within 0.4 Å of the sum of two covalent radii, or 0.3 Å with H.", "binding": "Its Ru is bonded to 4 Mo of the surface; 4 of its C are each bonded to 2 Mo of the surface; 3 of its H are each bonded to 1 Mo of the surface. Within the adsorbate 5 Ru–C bonds opened.", "bonds_to_the_surface": {"adsorbate Ru (which had bonds to 10 C) to surface Mo": {"ang": [2.45, 2.53, 2.92, 2.92], "bond_index_ICOBI": [0.92, 0.7, 0.27, 0.29]}, "adsorbate C (which had bonds to 2 C, 1 H and 1 Ru) to surface Mo": {"ang": [2.17, 2.2, 2.31, 2.32, 2.35, 2.4, 2.47, 2.56], "bond_index_ICOBI": [0.45, 0.42, 0.34, 0.32, 0.33, 0.26, 0.22, 0.19]}, "adsorbate H (which had bonds to 1 C) to surface Mo": {"ang": [2.06, 2.06, 2.14], "bond_index_ICOBI": [0.07, 0.07, 0.06]}}, "height_of_its_lowest_C_over_the_outermost_Mo_ang": 1.93, "its_most_changed_bonds_free_and_adsorbed_ang": {"Ru–C": [[2.158, 3.618], [2.24, 3.472], [2.129, 3.304], [2.211, 3.299]], "C–H": [[1.082, 1.134], [1.083, 1.129], [1.088, 1.133], [1.084, 1.122]], "C–C": [[1.419, 1.47], [1.418, 1.462], [1.419, 1.376], [1.423, 1.464]]}, "largest_move_in_the_slab_but_for_H_ang": {"Mo": 0.18}, "shortest_distance_to_its_periodic_images_ang": 2.89}, "parts_of_the_energy_eV": {"straining_the_slab": 0.44, "straining_the_adsorbate": 6.8, "between_its_periodic_images_without_the_slab": -0.04, "joining_the_two_in_those_shapes": -12.37}, "rVV10's_term_within_the_whole_eV": -1.28, "bader_charges_e": {"net_on_the_adsorbate's_atoms": -1.85, "at_its_closest_bonds_before_and_after": {"adsorbate Ru (which had bonds to 10 C)": [0.68, -0.13], "adsorbate C (which had bonds to 2 C, 1 H and 1 Ru)": [-0.12, -0.29], "adsorbate H (which had bonds to 1 C)": [-0.02, -0.03], "surface Mo": [-0.07, 0.14]}}, "dipole_of_the_free_adsorbate_debye": 1.5, "work_function_clean_and_covered_eV": [4.74, 3.54], "d_band_centre_of_the_clean_site_from_the_fermi_level_eV": {"Mo": -0.22}, "other_relaxed_structures": [{"binding": "Its Ru is bonded to 4 Mo of the surface; 5 of its C are each bonded to 1 Mo of the surface; 2 of its C are each bonded to 2 Mo of the surface; 2 of its H are each bonded to 1 Mo of the surface. Within the adsorbate 5 Ru–C bonds opened.", "closest_bonds": ["adsorbate Ru (which had bonds to 10 C) to surface Mo, 2.47 Å", "adsorbate Ru (which had bonds to 10 C) to surface Mo, 2.58 Å"], "energy_from_the_same_zero_eV": -4.57}], "structure": {"about": "In Å, from the slab's nearest atom, with z along the outward normal.", "cell_ang": [[10.891, 0.0, 0.0], [-3.63, 10.268, 0.0], [0.0, 0.0, 28.0]], "adsorbate": ["Ru -2.80 3.86 2.03", "C -5.80 5.23 2.02", "C -5.06 6.50 2.03", "C -3.89 6.61 2.88", "C -3.49 5.59 3.72", "C -4.16 4.32 3.69", "C -5.16 4.11 2.71", "H -6.92 5.31 2.15", "H -5.72 7.42 2.04", "H -3.36 7.56 2.90", "H -2.68 5.77 4.41", "H -4.03 3.61 4.50", "H -5.71 3.17 2.74", "C -1.63 0.71 2.91", "C -1.77 1.68 4.08", "C -1.59 3.13 3.69", "C -0.59 3.46 2.74", "C 0.17 2.40 2.07", "C -0.48 1.08 1.98", "H -1.49 -0.31 3.28", "H -2.60 0.71 2.37", "H -2.73 1.53 4.59", "H -0.99 1.43 4.82", "H -1.71 3.83 4.51", "H -0.11 4.43 2.80", "H 1.28 2.41 2.23", "H 0.33 0.29 2.01"], "nearest_atoms_of_the_slab": ["Mo 0.00 0.00 0.00", "Mo -5.51 7.71 0.01", "Mo -7.28 5.16 0.05", "Mo -0.92 2.55 0.20", "Mo -4.61 5.19 0.17", "Mo 1.74 2.57 0.07", "Mo -3.68 2.56 0.15", "Mo -2.81 0.02 0.02", "Mo -1.80 5.17 0.10", "Mo -6.38 2.52 -0.01", "Mo -2.70 7.70 0.00", "Mo 0.87 5.19 -0.01", "Mo 2.69 0.01 0.02", "Mo -8.20 7.71 0.03", "Mo -5.48 0.00 0.03"]}}, "as_the_other_functionals_relaxed_it": {"rev-vdW-DF2": {"lattice_longer_by_percent": 0.1, "bond_from_its_Ru_to_Mo_ang": 2.46}, "vdW-DF2": {"lattice_longer_by_percent": 2.7, "binding": "Its Ru is bonded to 4 Mo of the surface; 1 of its C is bonded to 1 Mo of the surface; 3 of its C are each bonded to 2 Mo of the surface. Within the adsorbate 6 Ru–C bonds opened.", "bond_from_its_Ru_to_Mo_ang": 2.5}}, "orbital_levels_from_the_vacuum_eV": {"about": "An empty level within 1.2 eV of the vacuum is left out.", "r²SCAN+rVV10": {"free_adsorbate": {"highest_filled": -4.54}}}, "notes_on_the_results": {"doubts": ["It counts as whole, but has 5 Ru–C bonds stretched by over 18%, and so has gone part of the way to a reaction."]}, "runs_below": "They are those on the slab with its adsorbate, and any that ran out of memory. The references' had like inputs, and are left out with their warnings. The first steps were stopped after six on purpose, which the DFT code can call a failure.", "run_times": ["relaxations with a learned potential, and not DFT (91 atoms): 28 s on one shared H100.", "search for poses with the learned potential PET-MAD-S 1.6.0 and D3, 2 runs (91 atoms): 1,063 to 1,081 s each on 16 vCPUs (AMD EPYC).", "r²SCAN+rVV10 first steps from several poses in the DFT code, 4 runs (91 atoms): 990 to 3,426 s each on 8 vCPUs (AMD EPYC, Intel Xeon).", "r²SCAN+rVV10 relaxation, 4 runs (91 atoms): 595 to 1,589 s each on 8 vCPUs (AMD EPYC, AMD EPYC 9755, Intel Xeon).", "r²SCAN+rVV10 single point (91 atoms): 2,161 s on 16 vCPUs (AMD EPYC 9755).", "r²SCAN+rVV10 single point (91 atoms): 1,034 s on 8 vCPUs (AMD EPYC 9755).", "run in the DFT code that needed more memory: 310 s on 8 vCPUs (AMD EPYC).", "rev-vdW-DF2 relaxation (91 atoms): 685 s on 8 vCPUs (AMD EPYC 9755).", "rev-vdW-DF2 single point (91 atoms): 156 s on 8 vCPUs (AMD EPYC 9755).", "vdW-DF2 relaxation (91 atoms): 1,582 s on 8 vCPUs (AMD EPYC 9755).", "vdW-DF2 single point (91 atoms): 148 s on 16 vCPUs (AMD EPYC 9755)."]}